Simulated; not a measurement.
{"formula": "HfSi2", "space_group": "Fddd", "property": "electric field gradients and quadrupole couplings", "method": {"name": "r²SCAN", "program": "dft", "known_error": "In our tests on 74 crystals, 83 quadrupole couplings of various elements lay typically 10% from the measured ones, and within 25% four times in five, though small ones can be far off."}, "notes": ["The gradients are for atoms at rest. Vzz is the tensor's principal value of largest size. A coupling is the size of eQVzz/h, for the isotope's tabulated quadrupole moment Q (Stone, IAEA, INDC(NDS)-0833, 2021).", "Spin–orbit coupling is left out, which can move the gradients at and beside Hf. In our tests it moved some heavy elements' by next to nothing, and Bi's in Bi₂Se₃ by over half."], "caution": "Some of these results are doubtful; see the notes after them.", "structure": {"origin_choice": 2, "cell": {"a": 5.033, "b": 8.605, "c": 8.859}, "sites": [["Hf", "8a", 0.125, 0.125, 0.125], ["Si", "16f", 0.125, 0.4702, 0.125]], "relaxed_in": "r²SCAN", "starting_structure": "a calculated one from the Alexandria database"}, "values": {"sites": {"Hf": {"Vzz_1e21_V_per_m2": 6.73, "asymmetry": 0.52, "Vzz_axis": "along b (towards a neighbouring Si)", "isotope": "177Hf", "quadrupole_coupling_size_MHz": 549, "highest_NQR_line_MHz": 114}, "Si": {"Vzz_1e21_V_per_m2": -3.98, "asymmetry": 0.18}}}, "ground_state": {"method": "r²SCAN", "program": "dft", "energy_above_hull_meV_per_atom": 88, "magnetic_order": "none"}, "notes_on_the_results": {"notes": ["At Si, a coarser mesh of k-points may change the gradient by up to a quarter, or by 0.04 × 10²¹ V/m² where it is small.", "The remaining notes are on the crystal's structure and ground state.", "Another structure of this formula, a measured one (COD 1538646) in space group Cmcm, lies 78 meV per atom below the crystal."]}, "run_times": {"this_property": ["r²SCAN single point with electric field gradients, 2 runs (6 atoms): 11 s (13×13×13 k-mesh) and 12 s (4,032 k-points) on 16 vCPUs (AMD EPYC)."]}}